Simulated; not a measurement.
{"formula": "C14H16O2Pd", "space_group": "C222_1", "property": "spin–orbit splittings at the band edges", "method": {"name": "r²SCAN with spin–orbit coupling", "program": "dft", "known_error": "In our tests on 11 semiconductors with no atom heavier than tellurium, r²SCAN's split-off energies were typically 5% under the measured ones (in Carrier and Wei, arXiv:cond-mat/0403409), while its gaps are usually too narrow, and its spin splittings have had only one test against measurement (Sakano et al., arXiv:1205.3005)."}, "notes": ["The bands, and so the gap, were made self-consistent with spin–orbit coupling, with no atom moved.", "Coordinates of k are in the reciprocal axes of the conventional cell.", "The remaining notes are on the crystal's structure and ground state.", "In a crystal of molecules, the gap in r²SCAN+rVV10 was typically 35 to 45% narrower than by G₀W₀ in our tests."], "values": {"r²SCAN_gap_without_the_coupling_eV": 2.32, "r²SCAN_gap_with_the_coupling_eV": 2.32, "valence_top_at": "near k = (0.08, 0.58, 0)", "conduction_bottom_at": "Γ", "valence_spin_splitting_meV": 2, "conduction_spin_splitting_meV": 0, "conduction_spin_splitting_coefficient_α_eV_Å": "under 0.05"}, "structure": {"cell": {"a": 6.789, "b": 15.798, "c": 10.611}, "sites": [["Pd", "4b", 0, 0.1744, 0.25], ["H", "8c", 0.1104, 0.0525, 0.8108], ["H", "8c", 0.1109, 0.4337, 0.8279], ["H", "8c", 0.1583, 0.1235, 0.4654], ["H", "8c", 0.1614, 0.4866, 0.3578], ["H", "8c", 0.1807, 0.215, 0.6339], ["H", "8c", 0.1847, 0.2149, 0.8704], ["H", "8c", 0.1954, 0.1098, 0.0541], ["H", "8c", 0.2153, 0.472, 0.1163], ["C", "8c", 0.002, 0.3025, 0.1117], ["C", "8c", 0.1002, 0.0826, 0.3919], ["C", "8c", 0.1025, 0.074, 0.1184], ["C", "8c", 0.1808, 0.2927, 0.3162], ["C", "8c", 0.1829, 0.2927, 0.186], ["C", "8c", 0.2028, 0.0039, 0.1912], ["C", "8c", 0.2464, 0.471, 0.8275], ["O", "8c", 0.0034, 0.313, 0.9954]], "relaxed_in": "r²SCAN+rVV10", "starting_structure": "a measured one from the Crystallography Open Database"}, "ground_state": {"method": "r²SCAN+rVV10", "program": "dft", "energy_above_hull_meV_per_atom": 212, "magnetic_order": "none"}, "notes_on_the_results": {"notes": ["Without the coupling, neither edge is a threefold level that lies clear of the other bands, so no split-off energy is given.", "Spins at the valence edge: the band's two branches lie 1.5 meV apart. The edge lies 0.183 Å⁻¹ from the zone-boundary point k = (0, 1, 0), where time reversal makes them meet, and 3.1 meV higher than the band there. That is more than the splitting, so the edge has been moved by something else, and no linear coefficient describes it.", "Spins at the conduction edge: the band's two branches lie within 1 meV of each other. Near Γ they have no splitting that is linear in k, or one with a coefficient under 0.05 eV Å. The fit gives about 0.013, which is too small to be resolved here.", "The remaining notes are on the crystal's structure and ground state.", "Its volume ends 5% smaller than in the measured structure from which it began. The calculation leaves out thermal and zero-point expansion.", "The crystal's relaxation began in space group P2_1 with 66 atoms in the primitive cell, and ended within 0.03 Å of the higher symmetry of space group C222_1."]}, "run_times": {"this_property": ["r²SCAN single point, 2 runs (66 atoms): 7 s (20 k-points) and 41 s (72 k-points) on 16 vCPUs.", "r²SCAN single point with band energies, 3 runs (66 atoms, 20 k-points): from 23 s (bands at 20 k-points) to 41 s (bands at 75 k-points) on 16 vCPUs (Intel Xeon), summing to 88 s.", "r²SCAN+SOC single point with band energies (66 atoms, 20 k-points, with a search for the band edges over many further k-points): 85 s on 16 vCPUs (AMD EPYC).", "Together these used 59 vCPU-minutes."]}}